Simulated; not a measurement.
{"material": "amorphous Tb₀.₈La₀.₂O₁.₅ on GaN", "family": "amorphous insulators on GaN and silicon carbide", "design": {"channel": "GaN", "host": "Tb", "guest": "La", "share": 0.2, "nitrogen": 0}, "what": "one periodic stack of partly crystallised Tb₀.₈La₀.₂O₁.₅ and GaN(0001), with two interfaces", "formula": "Ga120La8Tb32H18N120O69", "method": "Quenched from the melt with the learned potential PET-MAD, and partly relaxed in r²SCAN (our DFT code) with the channel's inner planes held. The barriers use this stack's line-up, HSE06 edges for the channel, and dielectric-dependent PBE0 edges for the vibrating glass. The channel is two mirrored halves, whose backs are capped with hydrogen and face each other across a gap.", "check_against_measurements": {"summary": "Barriers for holes were compared with 18 photoemission values from three groups, mostly of simple oxides on GaN. A change of insulator within one group's values was 0.63 eV off, against 1.03 eV for predicting no change, but among the metal oxides alone it was hardly better than predicting no change. Barriers for electrons failed the same check (1.6 eV off, no better than no change), and oxynitrides, the interface's own dipole and the other properties are unchecked.", "properties": {"barrier for holes": {"bar": "missed, with an error in a change of 0.63 eV, where 0.5 was allowed and predicting no change gives 1.03", "least_change_taken_as_resolved": "0.65 eV"}}, "failed": {"barrier for electrons": "an error in a change of 1.63 eV, against a bar of 0.50 and 1.60 for predicting no change"}}, "known_limit": "Against 12 measured cases on GaN and SiC, ten of this method's conduction edges were within about 0.8 eV, as often high as low. MgO's was about 3 eV too low, and that of an oxide of Al and Ti 1.5 eV too high. So a change in the barrier for electrons between insulators was no better than predicting none. Where our DFT code holds a lanthanide's 4f shell in the core, it uses pslibrary's PAW files with an added f projector. That projector was set by agreement with VASP, so a repeat in VASP isn't wholly independent.", "caveats": ["The learned potential treated Tb as Y. DFT has Tb with its 4f shell in the core, so the edges leave out any 4f levels.", "By our own rule, a cell is partly crystallised if its cations' strongest Bragg peak is over half a perfect crystal's. Glassy ones have 0.15 to 0.4 of it, and some lie between.", "The hybrid's gaps of these glasses can miss those of real films by about 2 eV either way. Silica's is 9.9 eV against a measured 8.9 (Afanas'ev and Stesmans, 2000), and MgO's barriers on GaN are 2.3 eV for holes and 0.1 for electrons, against a measured 1.2 and 2.8 (Supardan and colleagues, 2019)."], "quench_ps": 13.8, "partly_crystallised": true, "strongest_bragg_peak_of_the_cations": 0.542, "barriers_ev": {"electrons": 1.449, "holes": 0.728}, "r2scan_gap_at_one_k_point_ev": 1.98, "largest_force_left_ev_angstrom": 0.248, "structure_from_learned_potential": {"lattice_angstrom": [[9.567, 5.524, 0.0], [-9.567, 5.524, 0.0], [0.0, 0.0, 46.262]], "sites_fractional": [["Ga", 0.9962, 0.4967, 0.6056], ["Ga", 0.1639, 0.84, 0.6074], ["Ga", 0.0001, 0.0049, 0.6071], ["Ga", 0.1668, 0.3349, 0.5989], ["Ga", 0.3292, 0.6688, 0.6082], ["Ga", 0.3374, 0.1727, 0.6073], ["Ga", 0.4988, 0.5008, 0.6077], ["Ga", 0.6678, 0.8321, 0.6075], ["Ga", 0.4998, 0.0014, 0.5991], ["Ga", 0.664, 0.3383, 0.6077], ["Ga", 0.8358, 0.6695, 0.6082], ["Ga", 0.831, 0.1658, 0.6063], ["N", 0.1639, 0.6703, 0.5936], ["N", 0.333, 0.0033, 0.5926], ["N", 0.1696, 0.1689, 0.5921], ["N", 0.3327, 0.505, 0.5926], ["N", 0.4991, 0.8327, 0.5931], ["N", 0.4996, 0.3366, 0.5923], ["N", 0.666, 0.666, 0.5932], ["N", 0.8315, 0.9999, 0.5927], ["N", 0.6659, 0.1708, 0.5924], ["N", 0.8316, 0.5002, 0.5926], ["N", 0.0001, 0.8394, 0.5926], ["N", 0.9976, 0.3304, 0.5914], ["Ga", 0.1664, 0.6675, 0.551], ["Ga", 0.3313, 0.0001, 0.5497], ["Ga", 0.1668, 0.165, 0.5496], ["Ga", 0.3355, 0.5023, 0.5498], ["Ga", 0.5003, 0.8315, 0.55], ["Ga", 0.5003, 0.334, 0.5506], ["Ga", 0.6673, 0.6664, 0.5511], ["Ga", 0.8332, 0.9995, 0.5507], ["Ga", 0.6682, 0.1693, 0.5497], ["Ga", 0.8327, 0.5005, 0.5507], ["Ga", 0.9994, 0.8335, 0.5507], ["Ga", 0.9984, 0.3331, 0.5491], ["N", 0.0, 0.5, 0.5365], ["N", 0.1667, 0.8333, 0.5365], ["N", 0.0, 0.0, 0.5365], ["N", 0.1667, 0.3333, 0.5365], ["N", 0.3333, 0.6667, 0.5365], ["N", 0.3333, 0.1667, 0.5365], ["N", 0.5, 0.5, 0.5365], ["N", 0.6667, 0.8333, 0.5365], ["N", 0.5, 0.0, 0.5365], ["N", 0.6667, 0.3333, 0.5365], ["N", 0.8333, 0.6667, 0.5365], ["N", 0.8333, 0.1667, 0.5365], ["Ga", 0.0, 0.5, 0.4942], ["Ga", 0.1667, 0.8333, 0.4942], ["Ga", 0.0, 0.0, 0.4942], ["Ga", 0.1667, 0.3333, 0.4942], ["Ga", 0.3333, 0.6667, 0.4942], ["Ga", 0.3333, 0.1667, 0.4942], ["Ga", 0.5, 0.5, 0.4942], ["Ga", 0.6667, 0.8333, 0.4942], ["Ga", 0.5, 0.0, 0.4942], ["Ga", 0.6667, 0.3333, 0.4942], ["Ga", 0.8333, 0.6667, 0.4942], ["Ga", 0.8333, 0.1667, 0.4942], ["N", 0.1667, 0.6667, 0.4804], ["N", 0.3333, 1.0, 0.4804], ["N", 0.1667, 0.1667, 0.4804], ["N", 0.3333, 0.5, 0.4804], ["N", 0.5, 0.8333, 0.4804], ["N", 0.5, 0.3333, 0.4804], ["N", 0.6667, 0.6667, 0.4804], ["N", 0.8333, 1.0, 0.4804], ["N", 0.6667, 0.1667, 0.4804], ["N", 0.8333, 0.5, 0.4804], ["N", 0.0, 0.8333, 0.4804], ["N", 1.0, 0.3333, 0.4804], ["Ga", 0.1667, 0.6667, 0.4381], ["Ga", 0.3333, 1.0, 0.4381], ["Ga", 0.1667, 0.1667, 0.4381], ["Ga", 0.3333, 0.5, 0.4381], ["Ga", 0.5, 0.8333, 0.4381], ["Ga", 0.5, 0.3333, 0.4381], ["Ga", 0.6667, 0.6667, 0.4381], ["Ga", 0.8333, 1.0, 0.4381], ["Ga", 0.6667, 0.1667, 0.4381], ["Ga", 0.8333, 0.5, 0.4381], ["Ga", 0.0, 0.8333, 0.4381], ["Ga", 1.0, 0.3333, 0.4381], ["N", 0.0, 0.5, 0.4242], ["N", 0.1667, 0.8333, 0.4242], ["N", 0.0, 0.0, 0.4242], ["N", 0.1667, 0.3333, 0.4242], ["N", 0.3333, 0.6667, 0.4242], ["N", 0.3333, 0.1667, 0.4242], ["N", 0.5, 0.5, 0.4242], ["N", 0.6667, 0.8333, 0.4242], ["N", 0.5, 0.0, 0.4242], ["N", 0.6667, 0.3333, 0.4242], ["N", 0.8333, 0.6667, 0.4242], ["N", 0.8333, 0.1667, 0.4242], ["Ga", 0.0, 0.5, 0.3819], ["Ga", 0.1667, 0.8333, 0.3819], ["Ga", 0.0, 0.0, 0.3819], ["Ga", 0.1667, 0.3333, 0.3819], ["Ga", 0.3333, 0.6667, 0.3819], ["Ga", 0.3333, 0.1667, 0.3819], ["Ga", 0.5, 0.5, 0.3819], ["Ga", 0.6667, 0.8333, 0.3819], ["Ga", 0.5, 0.0, 0.3819], ["Ga", 0.6667, 0.3333, 0.3819], ["Ga", 0.8333, 0.6667, 0.3819], ["Ga", 0.8333, 0.1667, 0.3819], ["N", 0.1667, 0.6667, 0.3681], ["N", 0.3333, 1.0, 0.3681], ["N", 0.1667, 0.1667, 0.3681], ["N", 0.3333, 0.5, 0.3681], ["N", 0.5, 0.8333, 0.3681], ["N", 0.5, 0.3333, 0.3681], ["N", 0.6667, 0.6667, 0.3681], ["N", 0.8333, 1.0, 0.3681], ["N", 0.6667, 0.1667, 0.3681], ["N", 0.8333, 0.5, 0.3681], ["N", 0.0, 0.8333, 0.3681], ["N", 1.0, 0.3333, 0.3681], ["H", 0.3333, 1.0, 0.346], ["H", 0.1667, 0.1667, 0.346], ["H", 0.3333, 0.5, 0.346], ["H", 0.5, 0.8333, 0.346], ["H", 0.6667, 0.6667, 0.346], ["H", 0.6667, 0.1667, 0.346], ["H", 0.8333, 0.5, 0.346], ["H", 0.0, 0.8333, 0.346], ["H", 1.0, 0.3333, 0.346], ["Ga", 0.0032, 0.498, 0.9984], ["Ga", 0.1738, 0.8407, 0.998], ["Ga", 0.9997, 0.0094, 0.0019], ["Ga", 0.1921, 0.3354, 0.003], ["Ga", 0.3252, 0.6615, 0.9991], ["Ga", 0.3375, 0.16, 0.9999], ["Ga", 0.5006, 0.5003, 0.0081], ["Ga", 0.6686, 0.8262, 0.9989], ["Ga", 0.5155, 0.0021, 0.9969], ["Ga", 0.6671, 0.3387, 0.0007], ["Ga", 0.8474, 0.6692, 0.997], ["Ga", 0.843, 0.1755, 0.0011], ["N", 0.1635, 0.6694, 0.0131], ["N", 0.3459, 0.9987, 0.0132], ["N", 0.1751, 0.1632, 0.0158], ["N", 0.3413, 0.51, 0.0172], ["N", 0.5006, 0.8278, 0.0116], ["N", 0.4976, 0.3312, 0.015], ["N", 0.6754, 0.6637, 0.0131], ["N", 0.827, 0.9987, 0.0143], ["N", 0.6723, 0.1726, 0.0135], ["N", 0.8387, 0.5012, 0.0134], ["N", 0.0053, 0.8408, 0.0128], ["N", 0.0178, 0.3378, 0.0134], ["Ga", 0.1658, 0.6672, 0.0554], ["Ga", 0.335, 0.999, 0.0554], ["Ga", 0.1678, 0.1657, 0.0571], ["Ga", 0.3329, 0.5017, 0.0584], ["Ga", 0.4997, 0.8328, 0.0549], ["Ga", 0.4993, 0.3309, 0.0574], ["Ga", 0.6703, 0.6686, 0.0565], ["Ga", 0.8322, 0.9999, 0.0563], ["Ga", 0.6664, 0.1665, 0.0558], ["Ga", 0.8346, 0.5008, 0.0556], ["Ga", 0.0013, 0.8341, 0.0553], ["Ga", 0.0022, 0.3347, 0.0559], ["N", 0.0, 0.5, 0.07], ["N", 0.1667, 0.8333, 0.07], ["N", 0.0, 0.0, 0.07], ["N", 0.1667, 0.3333, 0.07], ["N", 0.3333, 0.6667, 0.07], ["N", 0.3333, 0.1667, 0.07], ["N", 0.5, 0.5, 0.07], ["N", 0.6667, 0.8333, 0.07], ["N", 0.5, 0.0, 0.07], ["N", 0.6667, 0.3333, 0.07], ["N", 0.8333, 0.6667, 0.07], ["N", 0.8333, 0.1667, 0.07], ["Ga", 0.0, 0.5, 0.1123], ["Ga", 0.1667, 0.8333, 0.1123], ["Ga", 0.0, 0.0, 0.1123], ["Ga", 0.1667, 0.3333, 0.1123], ["Ga", 0.3333, 0.6667, 0.1123], ["Ga", 0.3333, 0.1667, 0.1123], ["Ga", 0.5, 0.5, 0.1123], ["Ga", 0.6667, 0.8333, 0.1123], ["Ga", 0.5, 0.0, 0.1123], ["Ga", 0.6667, 0.3333, 0.1123], ["Ga", 0.8333, 0.6667, 0.1123], ["Ga", 0.8333, 0.1667, 0.1123], ["N", 0.1667, 0.6667, 0.1261], ["N", 0.3333, 1.0, 0.1261], ["N", 0.1667, 0.1667, 0.1261], ["N", 0.3333, 0.5, 0.1261], ["N", 0.5, 0.8333, 0.1261], ["N", 0.5, 0.3333, 0.1261], ["N", 0.6667, 0.6667, 0.1261], ["N", 0.8333, 1.0, 0.1261], ["N", 0.6667, 0.1667, 0.1261], ["N", 0.8333, 0.5, 0.1261], ["N", 0.0, 0.8333, 0.1261], ["N", 1.0, 0.3333, 0.1261], ["Ga", 0.1667, 0.6667, 0.1684], ["Ga", 0.3333, 1.0, 0.1684], ["Ga", 0.1667, 0.1667, 0.1684], ["Ga", 0.3333, 0.5, 0.1684], ["Ga", 0.5, 0.8333, 0.1684], ["Ga", 0.5, 0.3333, 0.1684], ["Ga", 0.6667, 0.6667, 0.1684], ["Ga", 0.8333, 1.0, 0.1684], ["Ga", 0.6667, 0.1667, 0.1684], ["Ga", 0.8333, 0.5, 0.1684], ["Ga", 0.0, 0.8333, 0.1684], ["Ga", 1.0, 0.3333, 0.1684], ["N", 0.0, 0.5, 0.1823], ["N", 0.1667, 0.8333, 0.1823], ["N", 0.0, 0.0, 0.1823], ["N", 0.1667, 0.3333, 0.1823], ["N", 0.3333, 0.6667, 0.1823], ["N", 0.3333, 0.1667, 0.1823], ["N", 0.5, 0.5, 0.1823], ["N", 0.6667, 0.8333, 0.1823], ["N", 0.5, 0.0, 0.1823], ["N", 0.6667, 0.3333, 0.1823], ["N", 0.8333, 0.6667, 0.1823], ["N", 0.8333, 0.1667, 0.1823], ["Ga", 0.0, 0.5, 0.2246], ["Ga", 0.1667, 0.8333, 0.2246], ["Ga", 0.0, 0.0, 0.2246], ["Ga", 0.1667, 0.3333, 0.2246], ["Ga", 0.3333, 0.6667, 0.2246], ["Ga", 0.3333, 0.1667, 0.2246], ["Ga", 0.5, 0.5, 0.2246], ["Ga", 0.6667, 0.8333, 0.2246], ["Ga", 0.5, 0.0, 0.2246], ["Ga", 0.6667, 0.3333, 0.2246], ["Ga", 0.8333, 0.6667, 0.2246], ["Ga", 0.8333, 0.1667, 0.2246], ["N", 0.1667, 0.6667, 0.2384], ["N", 0.3333, 1.0, 0.2384], ["N", 0.1667, 0.1667, 0.2384], ["N", 0.3333, 0.5, 0.2384], ["N", 0.5, 0.8333, 0.2384], ["N", 0.5, 0.3333, 0.2384], ["N", 0.6667, 0.6667, 0.2384], ["N", 0.8333, 1.0, 0.2384], ["N", 0.6667, 0.1667, 0.2384], ["N", 0.8333, 0.5, 0.2384], ["N", 0.0, 0.8333, 0.2384], ["N", 1.0, 0.3333, 0.2384], ["H", 0.3333, 1.0, 0.2604], ["H", 0.1667, 0.1667, 0.2604], ["H", 0.3333, 0.5, 0.2604], ["H", 0.5, 0.8333, 0.2604], ["H", 0.6667, 0.6667, 0.2604], ["H", 0.6667, 0.1667, 0.2604], ["H", 0.8333, 0.5, 0.2604], ["H", 0.0, 0.8333, 0.2604], ["H", 1.0, 0.3333, 0.2604], ["O", 0.9168, 0.5349, 0.6948], ["Tb", 0.839, 0.6837, 0.6908], ["Tb", 0.7925, 0.015, 0.9391], ["Tb", 0.4097, 0.0091, 0.927], ["Tb", 0.1341, 0.6657, 0.6664], ["La", 0.6759, 0.4494, 0.8704], ["O", 0.8577, 0.1935, 0.9036], ["La", 0.0401, 0.1495, 0.8113], ["O", 0.2862, 0.3636, 0.9671], ["O", 0.7012, 0.1268, 0.7678], ["O", 0.2724, 0.924, 0.8371], ["Tb", 0.8661, 0.6402, 0.7928], ["Tb", 0.7834, 0.7172, 0.924], ["O", 0.475, 0.0177, 0.8808], ["O", 0.1326, 0.0714, 0.8515], ["O", 0.8149, 0.1639, 0.6453], ["O", 0.5216, 0.252, 0.9055], ["O", 0.1622, 0.487, 0.9048], ["O", 0.8541, 0.5175, 0.8298], ["O", 0.3341, 0.7937, 0.9132], ["Tb", 0.3459, 0.7234, 0.7326], ["O", 0.345, 0.1417, 0.9599], ["O", 0.9641, 0.9188, 0.7006], ["O", 0.4742, 0.489, 0.6466], ["O", 0.6233, 0.5865, 0.7004], ["O", 0.0989, 0.694, 0.8748], ["O", 0.5495, 0.2085, 0.7079], ["O", 0.2741, 0.6082, 0.9614], ["O", 0.0859, 0.2983, 0.8525], ["O", 0.6643, 0.8287, 0.6472], ["La", 0.8249, 0.0061, 0.6755], ["O", 0.862, 0.6809, 0.6463], ["O", 0.3232, 0.6719, 0.6478], ["La", 0.4613, 0.6985, 0.9284], ["O", 0.6622, 0.8907, 0.901], ["O", 0.5046, 0.2295, 0.7921], ["La", 0.1819, 0.5234, 0.7959], ["O", 0.1282, 0.6966, 0.7785], ["O", 0.8379, 0.0115, 0.8477], ["O", 0.5519, 0.8851, 0.8372], ["O", 0.5617, 0.0048, 0.9574], ["O", 0.289, 0.2154, 0.7056], ["O", 0.4516, 0.6554, 0.8767], ["Tb", 0.4899, 0.6607, 0.6741], ["Tb", 0.3522, 0.1209, 0.866], ["Tb", 0.913, 0.2698, 0.751], ["O", 0.7158, 0.2646, 0.8496], ["O", 0.205, 0.2516, 0.9106], ["Tb", 0.1668, 0.0292, 0.6736], ["O", 0.9321, 0.9428, 0.9137], ["O", 0.3568, 0.5507, 0.7114], ["O", 0.19, 0.8676, 0.9582], ["O", 0.8889, 0.6852, 0.9582], ["O", 0.2428, 0.3476, 0.7916], ["O", 0.8052, 0.707, 0.873], ["Tb", 0.0439, 0.839, 0.8554], ["O", 0.8732, 0.7009, 0.7435], ["O", 0.452, 0.3978, 0.7522], ["Tb", 0.1141, 0.3619, 0.9426], ["O", 0.8455, 0.4433, 0.7668], ["Tb", 0.2451, 0.3538, 0.7364], ["Tb", 0.1333, 0.0275, 0.9382], ["O", 0.6523, 0.3358, 0.6474], ["Tb", 0.6833, 0.0755, 0.869], ["Tb", 0.7355, 0.2957, 0.802], ["Tb", 0.3377, 0.7896, 0.8646], ["La", 0.9903, 0.4523, 0.8634], ["Tb", 0.2375, 0.9121, 0.7905], ["O", 0.0284, 0.1626, 0.7514], ["O", 0.8576, 0.2088, 0.962], ["Tb", 0.4884, 0.3381, 0.6763], ["O", 0.2274, 0.5766, 0.8423], ["O", 0.8149, 0.1844, 0.7066], ["Tb", 0.4138, 0.1849, 0.7455], ["O", 0.8538, 0.4839, 0.9029], ["O", 0.2009, 0.037, 0.76], ["Tb", 0.7797, 0.325, 0.9356], ["O", 0.0091, 0.8556, 0.8063], ["O", 0.4211, 0.9392, 0.757], ["O", 0.7491, 0.864, 0.7611], ["O", 0.2173, 0.98, 0.9], ["Tb", 0.4529, 0.3461, 0.9383], ["O", 0.6409, 0.3621, 0.9622], ["O", 0.9854, 0.473, 0.9582], ["Tb", 0.9728, 0.9399, 0.7481], ["Tb", 0.6066, 0.6334, 0.7483], ["Tb", 0.0082, 0.5999, 0.7378], ["Tb", 0.6648, 0.7894, 0.861], ["Tb", 0.8176, 0.3334, 0.6717], ["O", 0.0171, 0.0447, 0.6459], ["Tb", 0.0067, 0.1194, 0.8818], ["O", 0.9517, 0.3008, 0.8001], ["O", 0.6813, 0.8024, 0.9589], ["O", 0.5687, 0.5495, 0.9172], ["Tb", 0.2907, 0.4386, 0.8721], ["O", 0.1876, 0.7458, 0.7097], ["O", 0.5452, 0.8513, 0.7063], ["La", 0.5948, 0.8995, 0.7884], ["O", 0.1159, 0.4683, 0.7437], ["O", 0.6478, 0.5885, 0.7949], ["O", 0.4349, 0.6726, 0.7709], ["O", 0.9983, 0.4688, 0.6442], ["La", 0.1004, 0.6695, 0.9275], ["O", 0.4333, 0.3588, 0.8509], ["O", 0.3398, 0.1756, 0.6465], ["Tb", 0.4555, 0.3918, 0.8019], ["O", 0.1739, 0.8609, 0.6472], ["O", 0.0001, 0.0736, 0.9649], ["Tb", 0.5991, 0.0551, 0.7242]]}, "structure_after_r2scan": {"lattice_angstrom": [[9.567, 5.524, 0.0], [-9.567, 5.524, 0.0], [0.0, 0.0, 46.262]], "sites_fractional": [["Ga", 0.9893, 0.4872, 0.6055], ["Ga", 0.1646, 0.839, 0.607], ["Ga", 0.9981, 0.0023, 0.607], ["Ga", 0.1657, 0.3327, 0.5996], ["Ga", 0.3226, 0.6637, 0.6087], ["Ga", 0.3339, 0.1691, 0.6073], ["Ga", 0.4953, 0.4968, 0.6074], ["Ga", 0.6645, 0.826, 0.6084], ["Ga", 0.4989, 0.9996, 0.5998], ["Ga", 0.6601, 0.3353, 0.607], ["Ga", 0.8399, 0.6665, 0.6086], ["Ga", 0.8272, 0.1605, 0.6064], ["N", 0.1577, 0.6646, 0.5937], ["N", 0.333, 0.0018, 0.5921], ["N", 0.1667, 0.1663, 0.592], ["N", 0.3304, 0.5032, 0.5922], ["N", 0.4961, 0.8289, 0.5939], ["N", 0.4956, 0.3331, 0.5919], ["N", 0.6673, 0.6621, 0.594], ["N", 0.8275, 0.9943, 0.5928], ["N", 0.6642, 0.1687, 0.5921], ["N", 0.8287, 0.4963, 0.5922], ["N", 0.9998, 0.8379, 0.5925], ["N", 0.995, 0.3241, 0.5912], ["Ga", 0.1654, 0.6667, 0.5513], ["Ga", 0.3317, 0.0002, 0.5498], ["Ga", 0.1665, 0.1649, 0.5498], ["Ga", 0.3349, 0.502, 0.55], ["Ga", 0.5, 0.831, 0.5505], ["Ga", 0.4997, 0.3336, 0.5505], ["Ga", 0.6678, 0.6659, 0.5516], ["Ga", 0.8326, 0.9987, 0.5509], ["Ga", 0.6678, 0.169, 0.5498], ["Ga", 0.8323, 0.5002, 0.5506], ["Ga", 0.9993, 0.8334, 0.5508], ["Ga", 0.9983, 0.3324, 0.5493], ["N", 0.0, 0.5, 0.5365], ["N", 0.1667, 0.8333, 0.5365], ["N", 0.0, 0.0, 0.5365], ["N", 0.1667, 0.3333, 0.5365], ["N", 0.3333, 0.6667, 0.5365], ["N", 0.3333, 0.1667, 0.5365], ["N", 0.5, 0.5, 0.5365], ["N", 0.6667, 0.8333, 0.5365], ["N", 0.5, 0.0, 0.5365], ["N", 0.6667, 0.3333, 0.5365], ["N", 0.8333, 0.6667, 0.5365], ["N", 0.8333, 0.1667, 0.5365], ["Ga", 0.0, 0.5, 0.4942], ["Ga", 0.1667, 0.8333, 0.4942], ["Ga", 0.0, 0.0, 0.4942], ["Ga", 0.1667, 0.3333, 0.4942], ["Ga", 0.3333, 0.6667, 0.4942], ["Ga", 0.3333, 0.1667, 0.4942], ["Ga", 0.5, 0.5, 0.4942], ["Ga", 0.6667, 0.8333, 0.4942], ["Ga", 0.5, 0.0, 0.4942], ["Ga", 0.6667, 0.3333, 0.4942], ["Ga", 0.8333, 0.6667, 0.4942], ["Ga", 0.8333, 0.1667, 0.4942], ["N", 0.1667, 0.6667, 0.4804], ["N", 0.3333, 1.0, 0.4804], ["N", 0.1667, 0.1667, 0.4804], ["N", 0.3333, 0.5, 0.4804], ["N", 0.5, 0.8333, 0.4804], ["N", 0.5, 0.3333, 0.4804], ["N", 0.6667, 0.6667, 0.4804], ["N", 0.8333, 1.0, 0.4804], ["N", 0.6667, 0.1667, 0.4804], ["N", 0.8333, 0.5, 0.4804], ["N", 0.0, 0.8333, 0.4804], ["N", 1.0, 0.3333, 0.4804], ["Ga", 0.1667, 0.6667, 0.4381], ["Ga", 0.3333, 1.0, 0.4381], ["Ga", 0.1667, 0.1667, 0.4381], ["Ga", 0.3333, 0.5, 0.4381], ["Ga", 0.5, 0.8333, 0.4381], ["Ga", 0.5, 0.3333, 0.4381], ["Ga", 0.6667, 0.6667, 0.4381], ["Ga", 0.8333, 1.0, 0.4381], ["Ga", 0.6667, 0.1667, 0.4381], ["Ga", 0.8333, 0.5, 0.4381], ["Ga", 0.0, 0.8333, 0.4381], ["Ga", 1.0, 0.3333, 0.4381], ["N", 0.0, 0.5, 0.4242], ["N", 0.1667, 0.8333, 0.4242], ["N", 0.0, 0.0, 0.4242], ["N", 0.1667, 0.3333, 0.4242], ["N", 0.3333, 0.6667, 0.4242], ["N", 0.3333, 0.1667, 0.4242], ["N", 0.5, 0.5, 0.4242], ["N", 0.6667, 0.8333, 0.4242], ["N", 0.5, 0.0, 0.4242], ["N", 0.6667, 0.3333, 0.4242], ["N", 0.8333, 0.6667, 0.4242], ["N", 0.8333, 0.1667, 0.4242], ["Ga", 0.0, 0.5, 0.3819], ["Ga", 0.1667, 0.8333, 0.3819], ["Ga", 0.0, 0.0, 0.3819], ["Ga", 0.1667, 0.3333, 0.3819], ["Ga", 0.3333, 0.6667, 0.3819], ["Ga", 0.3333, 0.1667, 0.3819], ["Ga", 0.5, 0.5, 0.3819], ["Ga", 0.6667, 0.8333, 0.3819], ["Ga", 0.5, 0.0, 0.3819], ["Ga", 0.6667, 0.3333, 0.3819], ["Ga", 0.8333, 0.6667, 0.3819], ["Ga", 0.8333, 0.1667, 0.3819], ["N", 0.1667, 0.6667, 0.3681], ["N", 0.3333, 1.0, 0.3681], ["N", 0.1667, 0.1667, 0.3681], ["N", 0.3333, 0.5, 0.3681], ["N", 0.5, 0.8333, 0.3681], ["N", 0.5, 0.3333, 0.3681], ["N", 0.6667, 0.6667, 0.3681], ["N", 0.8333, 1.0, 0.3681], ["N", 0.6667, 0.1667, 0.3681], ["N", 0.8333, 0.5, 0.3681], ["N", 0.0, 0.8333, 0.3681], ["N", 1.0, 0.3333, 0.3681], ["H", 0.3333, 1.0, 0.346], ["H", 0.1667, 0.1667, 0.346], ["H", 0.3333, 0.5, 0.346], ["H", 0.5, 0.8333, 0.346], ["H", 0.6667, 0.6667, 0.346], ["H", 0.6667, 0.1667, 0.346], ["H", 0.8333, 0.5, 0.346], ["H", 0.0, 0.8333, 0.346], ["H", 1.0, 0.3333, 0.346], ["Ga", 0.0004, 0.4944, 0.9985], ["Ga", 0.1772, 0.8371, 0.9992], ["Ga", 0.998, 0.0142, 0.0017], ["Ga", 0.1884, 0.3383, 0.0013], ["Ga", 0.326, 0.664, 0.9992], ["Ga", 0.3307, 0.1572, 0.0001], ["Ga", 0.5041, 0.5002, 0.0069], ["Ga", 0.6622, 0.8227, 0.9993], ["Ga", 0.5126, 0.005, 0.997], ["Ga", 0.6645, 0.3437, 0.0011], ["Ga", 0.8508, 0.6739, 0.9973], ["Ga", 0.837, 0.1731, 0.0003], ["N", 0.1614, 0.6649, 0.0139], ["N", 0.3445, 0.9992, 0.0139], ["N", 0.172, 0.1673, 0.0155], ["N", 0.3428, 0.5095, 0.0159], ["N", 0.4992, 0.8312, 0.0123], ["N", 0.4923, 0.3285, 0.0153], ["N", 0.677, 0.6647, 0.0134], ["N", 0.8235, 0.9975, 0.014], ["N", 0.6709, 0.1763, 0.0134], ["N", 0.8393, 0.5048, 0.0136], ["N", 0.0095, 0.8461, 0.0126], ["N", 0.0128, 0.334, 0.0133], ["Ga", 0.1653, 0.6663, 0.0557], ["Ga", 0.3352, 0.9994, 0.0556], ["Ga", 0.1677, 0.1667, 0.0568], ["Ga", 0.3331, 0.5015, 0.0574], ["Ga", 0.4993, 0.8334, 0.0549], ["Ga", 0.4985, 0.3308, 0.0573], ["Ga", 0.6702, 0.6683, 0.0564], ["Ga", 0.8315, 0.9997, 0.0561], ["Ga", 0.6664, 0.1672, 0.0555], ["Ga", 0.835, 0.5015, 0.0556], ["Ga", 0.002, 0.8353, 0.0552], ["Ga", 0.0018, 0.3339, 0.0556], ["N", 0.0, 0.5, 0.07], ["N", 0.1667, 0.8333, 0.07], ["N", 0.0, 0.0, 0.07], ["N", 0.1667, 0.3333, 0.07], ["N", 0.3333, 0.6667, 0.07], ["N", 0.3333, 0.1667, 0.07], ["N", 0.5, 0.5, 0.07], ["N", 0.6667, 0.8333, 0.07], ["N", 0.5, 0.0, 0.07], ["N", 0.6667, 0.3333, 0.07], ["N", 0.8333, 0.6667, 0.07], ["N", 0.8333, 0.1667, 0.07], ["Ga", 0.0, 0.5, 0.1123], ["Ga", 0.1667, 0.8333, 0.1123], ["Ga", 0.0, 0.0, 0.1123], ["Ga", 0.1667, 0.3333, 0.1123], ["Ga", 0.3333, 0.6667, 0.1123], ["Ga", 0.3333, 0.1667, 0.1123], ["Ga", 0.5, 0.5, 0.1123], ["Ga", 0.6667, 0.8333, 0.1123], ["Ga", 0.5, 0.0, 0.1123], ["Ga", 0.6667, 0.3333, 0.1123], ["Ga", 0.8333, 0.6667, 0.1123], ["Ga", 0.8333, 0.1667, 0.1123], ["N", 0.1667, 0.6667, 0.1261], ["N", 0.3333, 1.0, 0.1261], ["N", 0.1667, 0.1667, 0.1261], ["N", 0.3333, 0.5, 0.1261], ["N", 0.5, 0.8333, 0.1261], ["N", 0.5, 0.3333, 0.1261], ["N", 0.6667, 0.6667, 0.1261], ["N", 0.8333, 1.0, 0.1261], ["N", 0.6667, 0.1667, 0.1261], ["N", 0.8333, 0.5, 0.1261], ["N", 0.0, 0.8333, 0.1261], ["N", 1.0, 0.3333, 0.1261], ["Ga", 0.1667, 0.6667, 0.1684], ["Ga", 0.3333, 1.0, 0.1684], ["Ga", 0.1667, 0.1667, 0.1684], ["Ga", 0.3333, 0.5, 0.1684], ["Ga", 0.5, 0.8333, 0.1684], ["Ga", 0.5, 0.3333, 0.1684], ["Ga", 0.6667, 0.6667, 0.1684], ["Ga", 0.8333, 1.0, 0.1684], ["Ga", 0.6667, 0.1667, 0.1684], ["Ga", 0.8333, 0.5, 0.1684], ["Ga", 0.0, 0.8333, 0.1684], ["Ga", 1.0, 0.3333, 0.1684], ["N", 0.0, 0.5, 0.1823], ["N", 0.1667, 0.8333, 0.1823], ["N", 0.0, 0.0, 0.1823], ["N", 0.1667, 0.3333, 0.1823], ["N", 0.3333, 0.6667, 0.1823], ["N", 0.3333, 0.1667, 0.1823], ["N", 0.5, 0.5, 0.1823], ["N", 0.6667, 0.8333, 0.1823], ["N", 0.5, 0.0, 0.1823], ["N", 0.6667, 0.3333, 0.1823], ["N", 0.8333, 0.6667, 0.1823], ["N", 0.8333, 0.1667, 0.1823], ["Ga", 0.0, 0.5, 0.2246], ["Ga", 0.1667, 0.8333, 0.2246], ["Ga", 0.0, 0.0, 0.2246], ["Ga", 0.1667, 0.3333, 0.2246], ["Ga", 0.3333, 0.6667, 0.2246], ["Ga", 0.3333, 0.1667, 0.2246], ["Ga", 0.5, 0.5, 0.2246], ["Ga", 0.6667, 0.8333, 0.2246], ["Ga", 0.5, 0.0, 0.2246], ["Ga", 0.6667, 0.3333, 0.2246], ["Ga", 0.8333, 0.6667, 0.2246], ["Ga", 0.8333, 0.1667, 0.2246], ["N", 0.1667, 0.6667, 0.2384], ["N", 0.3333, 1.0, 0.2384], ["N", 0.1667, 0.1667, 0.2384], ["N", 0.3333, 0.5, 0.2384], ["N", 0.5, 0.8333, 0.2384], ["N", 0.5, 0.3333, 0.2384], ["N", 0.6667, 0.6667, 0.2384], ["N", 0.8333, 1.0, 0.2384], ["N", 0.6667, 0.1667, 0.2384], ["N", 0.8333, 0.5, 0.2384], ["N", 0.0, 0.8333, 0.2384], ["N", 1.0, 0.3333, 0.2384], ["H", 0.3333, 1.0, 0.2604], ["H", 0.1667, 0.1667, 0.2604], ["H", 0.3333, 0.5, 0.2604], ["H", 0.5, 0.8333, 0.2604], ["H", 0.6667, 0.6667, 0.2604], ["H", 0.6667, 0.1667, 0.2604], ["H", 0.8333, 0.5, 0.2604], ["H", 0.0, 0.8333, 0.2604], ["H", 1.0, 0.3333, 0.2604], ["O", 0.8888, 0.5113, 0.6936], ["Tb", 0.8181, 0.6655, 0.6898], ["Tb", 0.7716, 0.9883, 0.9381], ["Tb", 0.3939, 0.9956, 0.926], ["Tb", 0.099, 0.6511, 0.6636], ["La", 0.6438, 0.4188, 0.8708], ["O", 0.8542, 0.1722, 0.9031], ["La", 0.0098, 0.1251, 0.8113], ["O", 0.2575, 0.3549, 0.9638], ["O", 0.6766, 0.1049, 0.7671], ["O", 0.2358, 0.8807, 0.8337], ["Tb", 0.8128, 0.6106, 0.7888], ["Tb", 0.7642, 0.6598, 0.9223], ["O", 0.448, 0.002, 0.8771], ["O", 0.0875, 0.0131, 0.8481], ["O", 0.7916, 0.1397, 0.6447], ["O", 0.5334, 0.2364, 0.9101], ["O", 0.1341, 0.4673, 0.9044], ["O", 0.8647, 0.5397, 0.8295], ["O", 0.324, 0.7806, 0.9112], ["Tb", 0.3119, 0.7057, 0.7331], ["O", 0.3134, 0.1226, 0.9609], ["O", 0.9484, 0.899, 0.7001], ["O", 0.4569, 0.4774, 0.6456], ["O", 0.5999, 0.5629, 0.6979], ["O", 0.0782, 0.6752, 0.8763], ["O", 0.5446, 0.1952, 0.7052], ["O", 0.2749, 0.6199, 0.9618], ["O", 0.0632, 0.2648, 0.8522], ["O", 0.6558, 0.8071, 0.6481], ["La", 0.8179, 0.9914, 0.6756], ["O", 0.8946, 0.6739, 0.6458], ["O", 0.2999, 0.6546, 0.6479], ["La", 0.4434, 0.6748, 0.9275], ["O", 0.6346, 0.8775, 0.8999], ["O", 0.4832, 0.2071, 0.7932], ["La", 0.1575, 0.5033, 0.7948], ["O", 0.1461, 0.6857, 0.7703], ["O", 0.8143, 0.9903, 0.8473], ["O", 0.5334, 0.8703, 0.8363], ["O", 0.5562, 0.0187, 0.9575], ["O", 0.2804, 0.2, 0.7053], ["O", 0.4287, 0.6347, 0.8748], ["Tb", 0.4652, 0.6441, 0.6742], ["Tb", 0.3089, 0.0776, 0.8614], ["Tb", 0.8916, 0.2435, 0.75], ["O", 0.7147, 0.2627, 0.85], ["O", 0.1898, 0.2479, 0.9072], ["Tb", 0.1584, 0.0133, 0.674], ["O", 0.8969, 0.8982, 0.9143], ["O", 0.3516, 0.5351, 0.7152], ["O", 0.2001, 0.8472, 0.9594], ["O", 0.9075, 0.7137, 0.9586], ["O", 0.2171, 0.3264, 0.7898], ["O", 0.7748, 0.6748, 0.8717], ["Tb", 0.9943, 0.7684, 0.8476], ["O", 0.8467, 0.672, 0.7401], ["O", 0.437, 0.379, 0.7528], ["Tb", 0.0667, 0.3144, 0.9396], ["O", 0.819, 0.4247, 0.7678], ["Tb", 0.2218, 0.3223, 0.7376], ["Tb", 0.0835, 0.9519, 0.9427], ["O", 0.6401, 0.3307, 0.6462], ["Tb", 0.6661, 0.0591, 0.869], ["Tb", 0.7127, 0.2688, 0.8012], ["Tb", 0.3183, 0.7662, 0.8632], ["La", 0.9697, 0.4291, 0.8641], ["Tb", 0.2199, 0.893, 0.7867], ["O", 0.0005, 0.1322, 0.7519], ["O", 0.8408, 0.1893, 0.9609], ["Tb", 0.4754, 0.3282, 0.6762], ["O", 0.1956, 0.5465, 0.8419], ["O", 0.7994, 0.16, 0.7059], ["Tb", 0.4071, 0.1685, 0.7445], ["O", 0.82, 0.4837, 0.9071], ["O", 0.1918, 0.0339, 0.7583], ["Tb", 0.7376, 0.3021, 0.937], ["O", 0.9858, 0.8243, 0.796], ["O", 0.4007, 0.9317, 0.7532], ["O", 0.7262, 0.8304, 0.7624], ["O", 0.2127, 0.0037, 0.9039], ["Tb", 0.3915, 0.3044, 0.9328], ["O", 0.6379, 0.3835, 0.9638], ["O", 0.9698, 0.4548, 0.9592], ["Tb", 0.9538, 0.9114, 0.7491], ["Tb", 0.5583, 0.6103, 0.7441], ["Tb", 0.9814, 0.5727, 0.7362], ["Tb", 0.6433, 0.7689, 0.8606], ["Tb", 0.792, 0.3081, 0.6718], ["O", 0.0101, 0.0347, 0.646], ["Tb", 0.9933, 0.0791, 0.8819], ["O", 0.926, 0.2791, 0.7997], ["O", 0.6524, 0.7823, 0.9598], ["O", 0.5381, 0.5162, 0.9152], ["Tb", 0.2655, 0.4144, 0.8714], ["O", 0.1564, 0.726, 0.707], ["O", 0.5276, 0.823, 0.7078], ["La", 0.5751, 0.874, 0.788], ["O", 0.0897, 0.4392, 0.7415], ["O", 0.6074, 0.5699, 0.7993], ["O", 0.4066, 0.6563, 0.7713], ["O", 0.9768, 0.4421, 0.6436], ["La", 0.0948, 0.6448, 0.9285], ["O", 0.4008, 0.3184, 0.8516], ["O", 0.3263, 0.1676, 0.6462], ["Tb", 0.4253, 0.3658, 0.8023], ["O", 0.1858, 0.8639, 0.6461], ["O", 0.9926, 0.0643, 0.9633], ["Tb", 0.5806, 0.031, 0.7224]]}, "definitions": "The barrier for holes is the channel's valence edge less the insulator's, and that for electrons is the insulator's conduction edge less the channel's. By our own rule, the glass's valence edge passes over one filled level for every 20 anions, which in oxides usually puts it 0.2 to 0.7 eV under the highest, and with nitrogen can put it further. Its conduction edge passes over up to as many empty levels that are spread over fewer than ten atoms.", "run_times": ["r²SCAN and HSE06 on the channel's crystal in our DFT code (4 atoms): 11 s on 16 vCPUs (Intel Xeon).", "melt, quench and vibrations of the glass with PET-MAD, 6 runs (100 atoms): 1,936 to 3,171 s each on 4 vCPUs (AMD EPYC).", "r²SCAN relaxation of the glass in our DFT code, 6 runs (100 atoms): 165 to 871 s each on 16 vCPUs (AMD EPYC, Intel Xeon).", "levels of the glass in our DFT code, once with HSE06 and twice with dielectric-dependent PBE0, 6 runs (100 atoms): 283 to 722 s each on 16 vCPUs (AMD EPYC, Intel Xeon).", "melt and quench of the insulator on the channel with PET-MAD, 10 runs (277 atoms): 1,294 to 1,531 s each on 16 vCPUs (AMD EPYC).", "r²SCAN relaxation of the stack in our DFT code, 10 runs (367 atoms): 445 to 1,188 s each on 16 vCPUs (AMD EPYC, Intel Xeon)."]}